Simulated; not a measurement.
{"formula": "Cs3LiU2Te6", "space_group": "C2/m", "property": "relaxed structure and formation energy", "method": {"name": "r²SCAN+rVV10", "program": "dft", "known_error": "On compounds of Pa to Cm in our tests, with or without rVV10, it missed over 50 measured formation enthalpies by 0.07 to 0.08 eV per atom and 147 volumes by 2.2% on average. Its competing phases and elements may have used any of our builds. Put on one zero, their energies agreed within 0.13 meV per atom in nine of ten, but about one magnetic run in fifty ended in another state."}, "notes": ["A learned potential took the relaxation's first steps, and DFT finished it. No distortion of lower symmetry was looked for, except any that an order of spins or orbitals brings, so the crystal may be unstable against one.", "The values with spin–orbit coupling rest on a further run, with no atom moved and the spins started along c. All the others leave it out. With Pa to Cm we haven't tested the coupling's effect on the formation energy against measurement, and it can differ much between functionals and between programs.", "The hull is built from a list of measured and predicted phases of these elements, in the same method. Most of those were relaxed by a learned potential and then loosely by DFT, which in a few left the potential's cell as it was.", "In our tests the cohesive energies of Th to Cm missed by up to 1 eV per atom.", "A label such as Cs1 counts that element's sites, in the structure's order.", "The formation energy is relative to bcc Cs, bcc Li, α-U and trigonal Te.", "Our list of phases has no other structure of this formula, so none was compared.", "A partly filled 5f shell has several states in r²SCAN, and a calculation can end in one that is up to 0.1 eV per atom above the lowest, with another gap and another ranking of the magnetic orders. In our tests, r²SCAN's volumes for metals with moments on uranium ran from 4% too small to 7% too large.", "The moments on uranium are the spins alone, without the orbital moment, which opposes the spin and is usually as large or larger. The real moments on uranium, and their order, may be quite different, and in many such metals they vanish.", "Uranium has no stable isotope, so this crystal is radioactive.", "r²SCAN+rVV10 can give a metal moments that are too large, or that the real one lacks, and can choose the wrong order."], "caution": "Some of these results are doubtful; see the notes after them.", "structure": {"cell": {"a": 7.842, "b": 13.592, "c": 9.202, "beta": 106.29}, "sites": [["Cs", "2a", 0, 0, 0], ["Cs", "4g", 0, 0.341, 0], ["Li", "2d", 0, 0.5, 0.5], ["U", "4h", 0, 0.1671, 0.5], ["Te", "4i", 0.2202, 0, 0.6863], ["Te", "8j", 0.2361, 0.3271, 0.6921]], "relaxed_in": "r²SCAN+rVV10", "before_relaxation": {"source": "a calculated one from the Alexandria database", "space_group": "C2/m", "cell": {"a": 7.95, "b": 13.778, "c": 9.223, "beta": 106.58}, "sites": [["Cs", "2a", 0, 0, 0], ["Cs", "4g", 0, 0.339, 0], ["Li", "2d", 0, 0.5, 0.5], ["U", "4h", 0, 0.1671, 0.5], ["Te", "4i", 0.2177, 0, 0.6841], ["Te", "8j", 0.2351, 0.3272, 0.6875]]}}, "values": {"formation_energy_eV_per_atom": -1.198, "energy_above_hull_meV_per_atom": 27, "cohesive_energy_eV_per_atom": 3.78, "band_gap_eV": 0.0, "states_at_fermi_level_per_eV_per_atom": 0.21, "unenhanced_sommerfeld_coefficient_mJ_per_K2_per_mol_of_atoms": 0.49, "density_g_per_cm3": 5.81, "volume_Å3_per_atom": 39.22, "magnetic_order": "ferromagnetic", "kind_of_order_is_decided_in_this_method": false, "net_moment_μB_per_formula_unit": 4.0, "formation_energy_with_spin_orbit_eV_per_atom": -1.212, "band_gap_with_spin_orbit_eV": 0.0, "states_at_fermi_level_with_spin_orbit_per_eV_per_atom": 0.39, "dimensions_of_bonding": 3, "is_polar": false, "nearest_neighbours_Å": {"U–Te": 3.07, "Li–Te": 3.14, "Cs–Te": 3.76}, "neighbours": {"Cs1": "6 Te (2 at 3.76 and 4 at 3.81 Å)", "Cs2": "6 Te (2 at 3.77, 2 at 3.78 and 2 at 3.80 Å)", "Li": "6 Te (2 at 3.14 and 4 at 3.20 Å) [LiTe₆ octahedron, angles 85 to 95°]", "U": "6 Te (4 at 3.07 and 2 at 3.08 Å) [UTe₆ octahedron, angles 85 to 94°]", "Te1": "2 U at 3.07 Å, 1 Li at 3.14 Å and 3 Cs (1 at 3.76 and 2 at 3.78 Å)", "Te2": "2 U at 3.07 and 3.08 Å, 1 Li at 3.20 Å and 3 Cs (1 at 3.77, 1 at 3.80 and 1 at 3.81 Å)"}, "lowest_mixture_of_other_formulas": [{"formula": "Cs2UTe3", "space_group": "P2_1/c", "share_of_atoms": 0.5, "formation_energy_eV_per_atom": -1.241, "structure_is_by_analogy": true}, {"formula": "CsLiUTe3", "space_group": "Cmcm", "share_of_atoms": 0.5, "formation_energy_eV_per_atom": -1.207, "structure_is_by_analogy": true}], "energy_above_that_mixture_meV_per_atom": 27}, "notes_on_the_results": {"notes": ["The states at the Fermi level are averaged over about 0.1 eV. Its bands overlap so little that this average may be what gives it most of them, so they and the Sommerfeld coefficient are only rough.", "Through its 6 Te, Li shares edges with 6 U. Through its 6 Te, U shares edges with 3 Li and 3 U. That count leaves out Cs.", "The magnetic order is undecided, since the states that were compared may fill their orbitals differently.", "The gap depends on the magnetic order: on the k-points of the final runs in r²SCAN+rVV10, an order with opposed spins at +10.7 meV per U has a gap of about 0.4 eV, where the given order has none.", "Any gap is under 0.05 eV, as the valence and conduction bands touch or nearly do. DFT can miss strong correlation in the 5f bands of uranium, so the real states at the Fermi level may be quite different.", "With spin–orbit coupling any gap is at most 0.04 eV."]}, "run_times": {"relaxation_and_ground_state": ["The learned potential PET-OMat, first guess at the structure, which DFT may not use (12 atoms): 10 s on 4 vCPUs (Intel Xeon).", "r²SCAN+rVV10 single point, 5 runs (12 atoms): from 16 s (30 k-points, light settings) to 73 s (3×3×3 k-mesh, spin-polarised) on 4 vCPUs (Intel Xeon), summing to 3.7 min.", "r²SCAN+rVV10 single point, 14 runs (spin-polarised): from 14 s (24 atoms, 15 k-points, light settings) to 51 s (12 atoms, 128 k-points) on 16 vCPUs (Intel Xeon), summing to 6.0 min.", "r²SCAN+rVV10 relaxation, 5 runs (spin-polarised): from 2.3 min (12 atoms, 100 k-points, 2 steps) to 11 min (24 atoms, 24 k-points, 6 steps) on 16 vCPUs (Intel Xeon), summing to 27 min.", "r²SCAN+rVV10 relaxation, 2 runs (24 atoms, spin-polarised): 9.1 min (48 k-points, 2 steps) and 21 min (24 k-points, 6 steps) on 32 vCPUs (Intel Xeon).", "r²SCAN+rVV10 single point (24 atoms, 48 k-points, spin-polarised): 18 min on 16 vCPUs (Intel Xeon).", "r²SCAN+rVV10 single point with band energies, 2 runs (12 atoms, 245 k-points, bands at 161 k-points, spin-polarised): 2.5 to 5.4 min each on 16 vCPUs (Intel Xeon).", "r²SCAN+rVV10 single point with band energies, 4 runs (12 atoms, 245 k-points, spin-polarised): from 3.5 min (bands at 5 k-points) to 7.2 min (bands at 34 k-points) on 16 vCPUs (Intel Xeon), summing to 21 min.", "r²SCAN+rVV10 single point with density of states (12 atoms, 45 k-points, 360-point k-mesh for the density of states, spin-polarised): 85 s on 16 vCPUs (Intel Xeon).", "r²SCAN+rVV10+SOC single point with density of states (12 atoms, 45 k-points, 360-point k-mesh for the density of states): 10 min on 16 vCPUs (Intel Xeon).", "r²SCAN+rVV10+SOC single point with band energies (12 atoms, 45 k-points, bands at 16 k-points): 82 s on 16 vCPUs (Intel Xeon).", "Together these used 41 vCPU-hours."]}}